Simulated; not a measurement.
{"formula": "Cs2RbCo2F7", "space_group": "Imm2", "property": "magnetic ordering temperature, exchange couplings and magnons", "method": {"name": "r²SCAN+U (U = 2.3 eV on Co) fit to collinear orders' energies, with a classical Monte Carlo", "program": "The DFT code and UppASD 6.0.2", "known_error": "On oxides and fluorides with a U it was mostly too low, and came within a quarter of the measured ordering temperature for 7 of 9 in our first test but only 1 of 11 in a second, where it gave 0.1 to 2 times the measured one, and it was far too high for a ferromagnetic iodide."}, "notes": ["The couplings are from the energies of collinear orders, with the relaxed crystal held. 15 runs were made, in cells of up to 48 atoms. The k-meshes have 16 to 24 points.", "The Curie–Weiss temperature is much rougher than an ordering temperature, and can have the wrong sign where couplings compete.", "A coupling's neighbours are the number of such pairs that an atom of its first site has, on average.", "With the same couplings, quantum spins S would have mean-field and Curie–Weiss temperatures (S + 1)/S times as large as these classical ones.", "With a U the couplings and magnons may still be too strong. Classical spins order too low, which can hide that in the temperature.", "The remaining notes are on the crystal's structure and ground state.", "In our tests on five chlorides and bromides, the gap in r²SCAN with a U was up to 1.5 eV too narrow. We have tested no fluoride, whose gap may be several eV too narrow.", "r²SCAN+U can choose the wrong magnetic order, or give one to a crystal that really has none.", "With a U, an order of the d orbitals can distort a crystal far more than it really does."], "caution": "Some of these results are doubtful; see the notes after them.", "structure": {"cell": {"a": 4.195, "b": 22.889, "c": 4.195}, "sites": [["Cs", "4d", 0, 0.1844, 0], ["Rb", "2a", 0, 0, 0.0033], ["Co", "4d", 0, 0.4109, 0.0009], ["F", "2b", 0, 0.5, 0.9983], ["F", "4d", 0, 0.0887, 0.5014], ["F", "4d", 0, 0.3227, 0.0025], ["F", "4d", 0, 0.4113, 0.5011]], "relaxed_in": "r²SCAN+U (U = 2.3 eV on Co)", "starting_structure": "a calculated one from the Alexandria database"}, "values": {"neel_temperature_K": 67, "mean_field_temperature_K": 126, "curie_weiss_temperature_K": -132, "model_keeps_the_order": true, "magnon_bandwidth_meV": 22, "fastest_magnon_speed_km_per_s": 8.9, "mean_spins_with_what_they_induce_μB": {"Co": 3.0}, "chief_couplings": [{"pair": "Co–Co", "distance_Å": 4.08, "neighbours": 1, "spins": "opposed", "J_meV": -6.09}, {"pair": "Co–Co", "distance_Å": 4.2, "neighbours": 4, "spins": "opposed", "J_meV": -6.83}, {"pair": "Co–Co", "distance_Å": 5.85, "neighbours": 4, "spins": "parallel", "J_meV": -0.12}, {"pair": "Co–Co", "distance_Å": 5.93, "neighbours": 2, "spins": "parallel", "J_meV": -0.12}, {"pair": "Co–Co", "distance_Å": 5.93, "neighbours": 2, "spins": "parallel", "J_meV": -0.05}]}, "ground_state": {"method": "r²SCAN+U", "program": "dft", "energy_above_hull_meV_per_atom": 3, "magnetic_order": "antiferromagnetic"}, "notes_on_the_results": {"notes": ["They are fitted to E = −Σ J e·e over pairs of unit vectors, so a positive J favours parallel spins. There are 8 couplings, out to 7.9 Å, which take in those of longer bonds. Of the couplings, 1 is too small to tell from none, and taken as none. The fit has no separate term for 3 bonds within that reach, the shortest at 7.20 Å, so their couplings are either missing or taken in by others. The fit misses the energies by 0.00 meV per spin, where those energies span 33 meV per spin.", "All of one atom's couplings add up to: Co +32.6 meV. In such a sum each counts as positive where it favours this order. In the model, parallel spins lie 33 meV per spin above this order, with the structure held.", "In the model this order is stable against every small turn, so no spiral, canting or other order lies lower.", "In one direction its order has next to no stiffness, since its layers or chains are hardly coupled or since couplings cancel, and a lone layer or chain of such spins never quite orders. So the Monte Carlo's figure is only an estimate: the temperature at which the order spreads across the finite sample that was simulated, or across one of its layers. Whether and where the real crystal orders would depend on its anisotropy and on quantum fluctuations, which are left out.", "The magnons are from linear spin-wave theory without anisotropy. The long waves' speed in the slowest direction couldn't be settled.", "The remaining notes are on the crystal's structure and ground state.", "The crystal's structure is within 0.1 Å of space group I4/mmm.", "The crystal's relaxation began in space group I4/mmm with 12 atoms in the primitive cell, and didn't keep that symmetry."]}, "run_times": {"this_property": ["r²SCAN+U single point, 15 runs (spin-polarised): from 9 s (24 atoms, 24 k-points) to 71 s (48 atoms, 18 k-points) on 16 vCPUs, summing to 11 min.", "UppASD, classical Heisenberg Monte Carlo temperature scan with the model's ground state and spin waves (4 spins and 26 couplings per cell, supercells of some thousands of spins): 31 s on 16 vCPUs (AMD EPYC).", "Together these used 3.1 vCPU-hours."]}}